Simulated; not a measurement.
{"material": "Al0.83Sc0.17N with Y on 2.08% of the cation sites, stress-free", "series": ["Wurtzites with 1 Y on cation sites, in a cell of 48 formula units, stress-free: the host changes", "Al0.83Sc0.17N with 1 X on cation sites, in a cell of 48 formula units, stress-free: the element X changes", "Al0.83Sc0.17N with n Y on cation sites, in a cell of 48 formula units, stress-free: the number n changes"], "method": "Plane-wave PAW DFT in our DFT code, with static nuclei, in a neutral periodic cell of 48 formula units, Al39Sc8YN48. Structures were searched with the learned potential PET-MAD, which also proposed the steps, and relaxed on r²SCAN+rVV10's forces at the k-point (¼, ¼, ¼). Values in r²SCAN, PBEsol and LDA are each relaxed again in that functional, on its own lattice, and HSE06's are single points on the r²SCAN+rVV10 structures. Energies, gaps and charges are taken on four k-points that include Γ, after a search for lower electronic states, which also tries spin in the main method, and in the others if the gap is narrow. A gap is between the last filled and the first empty level there, a defect's included. The smooth cutoff is centred at 570 eV, or 510 eV in HSE06. The cell's size and c/a are free, and it keeps its hexagonal or cubic shape. The cations are in one fixed quasi-random arrangement. Coordinations are Hoppe's effective ones, with their weighted bond lengths. The layered structure is the wurtzite's own cell, relaxed with each column's mean buckling held at zero, so it needn't be a minimum. Rock salt and zinc blende have a quasi-random arrangement of their own. Two cells' levels are lined up by the mean electrostatic potential at their N atoms. There is no vibrational, surface or interface energy.", "known_errors": ["The checks against measurements give mean differences, for r²SCAN+rVV10 unless another method is named. Our marks were set beforehand. A value's is in brackets, and changes between compositions or stresses have to be within 50% of their size, with 80% going the right way.", "The lattice constant a, against AlScN and GaScN films: 0.8% off on 13 values (mark 1%); the changes are 31% off; 9 of 9 go the right way. This met our marks.", "The ratio c/a, against AlScN, AlBN, GaScN and ZnMgO films: 0.9% off on 20 values (mark 1.5%); the changes are 33% off; 12 of 12 go the right way. This met our marks.", "The HSE06 gap, against AlScN, AlBN, AlYN and ZnMgO films: 12% off on 13 values (mark 10%); the changes are 39% off; 7 of 8 go the right way. This missed our marks.", "The dopant's share past which rock salt is lower than wurtzite, against where it first appears in films: 33% off on 4 values (mark 25%). This missed our marks. It's 49% against 35 to 40% in AlScN, 37% against 58% in ZnMgO, and 19% against 30% in AlCrN.", "Other dopants weren't checked, nor the effects of vacancies or strain.", "VASP's r²SCAN+rVV10 differs by 1% on 7 energies (of 339 meV per formula unit on average).", "In undoped crystals, on 33 energies (of 350 meV per formula unit on average), the differences from the RPA are 3% for r²SCAN+rVV10, 5% for r²SCAN, 9% for PBEsol, 6% for LDA and 4% for HSE06.", "A doped cell's stress-free phases are searched twice, the second time harder. So a lower form may remain.", "Another quasi-random arrangement of the dopants changed 36 energies between phases by 5% on average, and 27 meV per formula unit at most."], "energy_over_the_wurtzite_phase_meV_per_formula_unit": {"layered hexagonal (held flat)": {"r²SCAN+rVV10": 146.7, "r²SCAN": 157.2, "PBEsol": 107.9, "LDA": 101.1, "HSE06": 143.5, "methods_agree_on_the_sign": "yes"}, "rock salt": {"r²SCAN+rVV10": 223.1, "r²SCAN": 266.8, "PBEsol": 134.5, "LDA": 117.5, "HSE06": 221.1, "methods_agree_on_the_sign": "yes"}, "zinc blende": {"r²SCAN+rVV10": 76.4, "r²SCAN": 76.1, "PBEsol": 71.7, "LDA": 73.6, "HSE06": 80.6, "methods_agree_on_the_sign": "yes"}}, "lowest_of_these": {"r²SCAN+rVV10": "wurtzite", "r²SCAN": "wurtzite", "PBEsol": "wurtzite", "LDA": "wurtzite", "HSE06": "wurtzite"}, "changes": {"from": "AlN with Sc on 16.7% of the cation sites, stress-free", "the layered hexagonal (held flat) phase's energy over the wurtzite phase's, in meV per formula unit": {"r²SCAN+rVV10": 4.0, "r²SCAN": 3.9, "PBEsol": 2.6, "LDA": 3.1, "HSE06": 2.9, "methods_agree_on_the_sign": "yes"}, "the rock salt phase's energy over the wurtzite phase's, in meV per formula unit": {"r²SCAN+rVV10": 16.7, "r²SCAN": 16.7, "PBEsol": 16.1, "LDA": 17.9, "HSE06": 16.8, "methods_agree_on_the_sign": "yes"}, "the zinc blende phase's energy over the wurtzite phase's, in meV per formula unit": {"r²SCAN+rVV10": 0.3, "r²SCAN": 0.3, "PBEsol": 1.0, "LDA": 1.0, "HSE06": 0.3, "methods_agree_on_the_sign": "too close to tell"}, "the wurtzite phase's gap, in eV": {"r²SCAN+rVV10": -0.05, "r²SCAN": -0.05, "PBEsol": -0.04, "LDA": -0.02, "HSE06": -0.1, "methods_agree_on_the_sign": "too close to tell"}, "the wurtzite phase's last filled and first empty levels, in eV": {"HSE06": [-0.02, -0.13]}}, "phases": {"wurtzite": {"search": "PET-MAD relaxed 51 starts, of which 51 kept this phase, and r²SCAN+rVV10 refined 2.", "r²SCAN+rVV10": {"a_A": 3.192, "c_A": 5.022, "c_over_a": 1.573, "mean_u": 0.3867, "least_and_most_buckling_of_a_column_A": [0.36, 0.64], "volume_per_cation_site_A3": 22.16, "by_element": {"Al": {"coordination": 4.0, "bond_A": 1.901, "bader_charge_e": 2.5}, "Y": {"coordination": 4.0, "bond_A": 2.169, "bader_charge_e": 1.95}, "Sc": {"coordination": 4.0, "bond_A": 2.063, "bader_charge_e": 1.88}, "N": {"coordination": 3.8, "bond_A": 1.92, "bader_charge_e": -2.38}}}, "r²SCAN": {"a_A": 3.196, "c_A": 5.032}, "PBEsol": {"a_A": 3.199, "c_A": 5.02}, "LDA": {"a_A": 3.175, "c_A": 4.976}, "gap_eV": {"r²SCAN+rVV10": 4.21, "r²SCAN": 4.23, "PBEsol": 3.7, "LDA": 3.71, "HSE06": 5.06}}, "layered hexagonal (held flat)": {"r²SCAN+rVV10": {"a_A": 3.376, "c_A": 4.233, "c_over_a": 1.254, "mean_u": 0.5, "least_and_most_buckling_of_a_column_A": [0.0, 0.0], "volume_per_cation_site_A3": 20.9, "by_element": {"Al": {"coordination": 4.6, "bond_A": 1.966, "bader_charge_e": 2.52}, "Y": {"coordination": 4.9, "bond_A": 2.179, "bader_charge_e": 1.95}, "Sc": {"coordination": 4.9, "bond_A": 2.092, "bader_charge_e": 1.88}, "N": {"coordination": 4.6, "bond_A": 1.985, "bader_charge_e": -2.4}}}, "r²SCAN": {"a_A": 3.38, "c_A": 4.24}, "PBEsol": {"a_A": 3.385, "c_A": 4.227}, "LDA": {"a_A": 3.359, "c_A": 4.187}, "gap_eV": {"r²SCAN+rVV10": 2.56, "r²SCAN": 2.58, "PBEsol": 2.14, "LDA": 2.1, "HSE06": 3.44}, "last_filled_and_first_empty_levels'_shifts_from_the_wurtzite_phase_eV": {"HSE06": [1.33, -0.28]}}, "rock salt": {"search": "PET-MAD relaxed 51 starts, of which 51 kept this phase, and r²SCAN+rVV10 refined 2.", "r²SCAN+rVV10": {"a_A": 4.152, "volume_per_cation_site_A3": 17.89, "by_element": {"Al": {"coordination": 5.9, "bond_A": 2.051, "bader_charge_e": 2.53}, "Sc": {"coordination": 5.9, "bond_A": 2.143, "bader_charge_e": 1.89}, "Y": {"coordination": 5.9, "bond_A": 2.199, "bader_charge_e": 1.96}, "N": {"coordination": 5.8, "bond_A": 2.066, "bader_charge_e": -2.41}}}, "r²SCAN": {"a_A": 4.157}, "PBEsol": {"a_A": 4.155}, "LDA": {"a_A": 4.121}, "gap_eV": {"r²SCAN+rVV10": 2.27, "r²SCAN": 2.29, "PBEsol": 1.77, "LDA": 1.69, "HSE06": 3.16}, "last_filled_and_first_empty_levels'_shifts_from_the_wurtzite_phase_eV": {"HSE06": [1.24, -0.66]}}, "zinc blende": {"search": "PET-MAD relaxed 51 starts, of which 51 kept this phase, and r²SCAN+rVV10 refined 2.", "r²SCAN+rVV10": {"a_A": 4.466, "volume_per_cation_site_A3": 22.27, "by_element": {"Al": {"coordination": 4.0, "bond_A": 1.904, "bader_charge_e": 2.49}, "Sc": {"coordination": 4.0, "bond_A": 2.062, "bader_charge_e": 1.86}, "Y": {"coordination": 4.0, "bond_A": 2.181, "bader_charge_e": 1.94}, "N": {"coordination": 3.9, "bond_A": 1.924, "bader_charge_e": -2.37}}}, "r²SCAN": {"a_A": 4.472}, "PBEsol": {"a_A": 4.472}, "LDA": {"a_A": 4.437}, "gap_eV": {"r²SCAN+rVV10": 3.31, "r²SCAN": 3.34, "PBEsol": 2.79, "LDA": 2.8, "HSE06": 4.07}, "last_filled_and_first_empty_levels'_shifts_from_the_wurtzite_phase_eV": {"HSE06": [0.04, -0.95]}}}, "r²SCAN+rVV10_structure_of_the_wurtzite_phase": {"cell_A": [[9.576, 0.0, 0.0], [0.0, 11.058, 0.0], [0.0, 0.0, 10.045]], "fractional_positions": {"Al": "0.0021 0.0014 0.0010; 0.1658 0.2467 0.9996; 0.9997 0.1627 0.2498; 0.1628 0.4031 0.2489; 0.9956 0.0002 0.5006; 0.1607 0.2492 0.5008; 0.9987 0.1663 0.7504; 0.1639 0.4099 0.7528; 0.0035 0.4949 0.9924; 0.1669 0.7561 0.9947; 0.1645 0.9254 0.2483; 0.9963 0.4967 0.5129; 0.1599 0.7556 0.5105; 0.9976 0.6667 0.7523; 0.1620 0.9230 0.7539; 0.3309 0.0008 0.0026; 0.4997 0.2509 0.0027; 0.3335 0.1712 0.2485; 0.5029 0.4085 0.2508; 0.5042 0.2468 0.4982; 0.3318 0.1626 0.7518; 0.3306 0.4933 0.0083; 0.4986 0.7522 0.9969; 0.5029 0.9243 0.2522; 0.5076 0.7542 0.5055; 0.4999 0.9193 0.7497; 0.8337 0.2490 0.9971; 0.6669 0.1641 0.2537; 0.6720 0.9995 0.5029; 0.8341 0.2489 0.5042; 0.6680 0.1658 0.7478; 0.8353 0.4159 0.7533; 0.6642 0.4995 0.9975; 0.8355 0.7532 0.9931; 0.8325 0.9243 0.2529; 0.6741 0.5008 0.5059; 0.8334 0.7507 0.5119; 0.6722 0.6702 0.7528; 0.8386 0.9179 0.7489", "Y": "0.0019 0.6680 0.2478", "Sc": "0.3317 0.0016 0.4918; 0.5012 0.4106 0.7456; 0.3356 0.6729 0.2400; 0.3294 0.4965 0.4842; 0.3322 0.6678 0.7469; 0.6679 0.0007 0.9944; 0.8326 0.4076 0.2460; 0.6643 0.6725 0.2451", "N": "0.9989 0.0021 0.1913; 0.1649 0.2419 0.1891; 0.9973 0.1644 0.4417; 0.1452 0.4087 0.4375; 0.9993 0.0038 0.6900; 0.1650 0.2458 0.6923; 0.9996 0.1664 0.9402; 0.1693 0.4110 0.9415; 0.0113 0.4823 0.1767; 0.1747 0.7724 0.1783; 0.9985 0.6635 0.4696; 0.1499 0.9126 0.4368; 0.0014 0.4974 0.7030; 0.1530 0.7608 0.6991; 0.0017 0.6647 0.9463; 0.1663 0.9222 0.9424; 0.3345 0.0060 0.1991; 0.5028 0.2456 0.1930; 0.3316 0.1833 0.4367; 0.5190 0.4103 0.4433; 0.3305 0.9982 0.6984; 0.4989 0.2322 0.6857; 0.3341 0.1665 0.9438; 0.4963 0.4162 0.9521; 0.3312 0.4829 0.2038; 0.5007 0.7698 0.1822; 0.3325 0.6840 0.4554; 0.5150 0.9142 0.4410; 0.3201 0.4913 0.6884; 0.5144 0.7573 0.6933; 0.3324 0.6614 0.9598; 0.4863 0.9130 0.9372; 0.6666 0.0038 0.2013; 0.8325 0.2319 0.1858; 0.6704 0.1646 0.4446; 0.8348 0.4152 0.4551; 0.6703 0.9997 0.6970; 0.8336 0.2501 0.6940; 0.6650 0.1801 0.9353; 0.8325 0.4161 0.9443; 0.6551 0.4953 0.1842; 0.8262 0.7710 0.1780; 0.6703 0.6663 0.4540; 0.8340 0.9146 0.4454; 0.6795 0.5070 0.6952; 0.8349 0.7527 0.7002; 0.6665 0.6677 0.9442; 0.8484 0.9144 0.9348"}}, "run_times": ["one phase's search with PET-MAD, and its r²SCAN+rVV10 relaxations in our DFT code (96 atoms): 139 s on 4 vCPUs (AMD EPYC).", "one phase's search with PET-MAD, and its r²SCAN+rVV10 relaxations in our DFT code, 5 runs (96 atoms): 116 to 223 s each on 8 vCPUs (AMD EPYC).", "one route's r²SCAN+rVV10 relaxations and elastic bands in our DFT code, with starts and steps from PET-MAD (96 atoms): 635 s on 8 vCPUs (AMD EPYC).", "r²SCAN+rVV10 single points in our DFT code, with a search for lower electronic states and Bader charges (96 atoms): 351 s on 16 vCPUs (AMD EPYC).", "the phases, bands and saddle relaxed again in r²SCAN, in our DFT code, with steps from PET-MAD (96 atoms): 550 s on 8 vCPUs (AMD EPYC).", "r²SCAN single points in our DFT code, with a search for lower electronic states (96 atoms): 154 s on 16 vCPUs (AMD EPYC).", "the phases, bands and saddle relaxed again in PBEsol, in our DFT code, with steps from PET-MAD (96 atoms): 408 s on 8 vCPUs (AMD EPYC).", "PBEsol single points in our DFT code, with a search for lower electronic states (96 atoms): 45 s on 16 vCPUs (Intel Xeon).", "the phases, bands and saddle relaxed again in LDA, in our DFT code, with steps from PET-MAD (96 atoms): 307 s on 8 vCPUs (AMD EPYC).", "LDA single points in our DFT code, with a search for lower electronic states (96 atoms): 40 s on 16 vCPUs (AMD EPYC).", "HSE06 single points in our DFT code, with a search for lower electronic states (96 atoms): 33 s on one H200."]}